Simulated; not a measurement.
{"formula": "Au5Zn4", "space_group": "Immm", "property": "relaxed structure and formation energy", "method": {"name": "r²SCAN", "program": "dft", "known_error": "On alloys and other crystals with few anions or none in our tests, it missed measured formation enthalpies by 0.05 eV per atom and volumes by 1.5% on average. Its competing phases and elements may have used any of our builds. Put on one zero, their energies agreed within 0.13 meV per atom in nine of ten, but about one magnetic run in fifty ended in another state."}, "notes": ["A learned potential took the relaxation's first steps, and DFT finished it. No distortion of lower symmetry was looked for, except any that an order of spins or orbitals brings, so the crystal may be unstable against one.", "The values with spin–orbit coupling rest on a further run, with no atom moved. All the others leave it out.", "The hull is built from a list of measured and predicted phases of these elements, in the same method. Most of those were relaxed by a learned potential and then loosely by DFT, which in a few left the potential's cell as it was.", "In our tests the cohesive energies of 22 transition metals missed by 0.4 eV per atom on average, and a compound carries its elements' errors in proportion.", "The states at the Fermi level are averaged over about 0.1 eV.", "A label such as Au1 counts that element's sites, in the structure's order.", "The formation energy is relative to fcc Au and hcp Zn."], "structure": {"cell": {"a": 3.487, "b": 8.651, "c": 9.538}, "sites": [["Au", "2a", 0, 0, 0], ["Au", "4g", 0, 0.3337, 0], ["Au", "4i", 0, 0, 0.3035], ["Zn", "8l", 0, 0.3239, 0.3395]], "relaxed_in": "r²SCAN", "before_relaxation": {"source": "a calculated one from the Alexandria database", "space_group": "Immm", "cell": {"a": 3.56, "b": 8.801, "c": 9.508}, "sites": [["Au", "2a", 0, 0, 0], ["Au", "4g", 0, 0.3325, 0], ["Au", "4i", 0, 0, 0.3068], ["Zn", "8l", 0, 0.3254, 0.338]]}}, "values": {"formation_energy_eV_per_atom": -0.174, "energy_above_hull_meV_per_atom": 40, "cohesive_energy_eV_per_atom": 2.73, "band_gap_eV": 0.0, "states_at_fermi_level_per_eV_per_atom": 0.25, "unenhanced_sommerfeld_coefficient_mJ_per_K2_per_mol_of_atoms": 0.58, "density_g_per_cm3": 14.39, "volume_Å3_per_atom": 15.98, "magnetic_order": "none", "formation_energy_with_spin_orbit_eV_per_atom": -0.181, "band_gap_with_spin_orbit_eV": 0.0, "states_at_fermi_level_with_spin_orbit_per_eV_per_atom": 0.25, "dimensions_of_bonding": 3, "is_polar": false, "nearest_neighbours_Å": {"Au–Zn": 2.69}, "neighbours": {"Au1": "8 Zn at 2.78 Å and 4 Au at 2.89 Å [cuboctahedron]", "Au2": "6 Zn (4 at 2.69 and 2 at 3.24 Å) and 6 Au (1 at 2.88, 1 at 2.89 and 4 at 2.94 Å)", "Au3": "6 Zn (4 at 2.69 and 2 at 2.82 Å) and 5 Au (1 at 2.89 and 4 at 2.94 Å)", "Zn": "8 Au (7 at 2.69 to 2.82 and 1 at 3.24 Å) and 4 Zn (2 at 2.75, 1 at 3.05 and 1 at 3.06 Å)"}, "lowest_mixture_of_other_formulas": [{"formula": "AuZn", "space_group": "P2_13", "share_of_atoms": 0.556, "formation_energy_eV_per_atom": -0.232, "structure_is_by_analogy": true}, {"formula": "Au5Zn3", "space_group": "Ibam", "share_of_atoms": 0.444, "formation_energy_eV_per_atom": -0.192, "structure_is_from": "the Materials Project"}], "energy_above_that_mixture_meV_per_atom": 40}, "notes_on_the_results": {"notes": ["Another structure of this formula, one from Alexandria in space group P6_3/mcm, lies 15 meV per atom below the crystal. That structure has a formation energy of −0.189 eV per atom and 16.0 Å³ per atom, and is listed with 18 atoms in its primitive cell. On its own mesh of k-points, that structure's gap is zero in r²SCAN.", "The AuZn in the mixture lies 10 meV per atom below a measured form, which is in space group Pm-3m (COD 1510322).", "No lower state came from starting with parallel spins."]}, "run_times": {"relaxation_and_ground_state": ["The learned potential PET-MAD, first guess at the structure, which DFT may not use (9 atoms): 15 s on 4 vCPUs (AMD EPYC).", "r²SCAN single point, 5 runs (9 atoms): from 14 s (288 k-points, light settings) to 36 s (640 k-points) on 4 vCPUs (Intel Xeon), summing to 2.0 min.", "r²SCAN relaxation, 2 runs (9 atoms, 7 steps): 12 s (288 k-points) and 26 s (640 k-points) on 16 vCPUs (Intel Xeon).", "r²SCAN single point with band energies (9 atoms, 288 k-points, bands at 262 k-points): 13 s on 16 vCPUs (Intel Xeon).", "r²SCAN single point with density of states (9 atoms, 135 k-points, 1,080-point k-mesh for the density of states): 6 s on 16 vCPUs (Intel Xeon).", "r²SCAN+SOC single point with density of states (9 atoms, 135 k-points, 1,080-point k-mesh for the density of states): 29 s on 16 vCPUs (Intel Xeon).", "Together these used 32 vCPU-minutes."]}}